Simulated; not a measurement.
{"formula": "Na2Bi5AuO11", "space_group": "P4/mbm", "property": "orbital make-up of the electronic states", "method": {"name": "r²SCAN, with Löwdin's projections of the states", "program": "our DFT code", "known_error": "In our tests on 61 crystals, our DFT code and VASP agreed within 0.05 eV on a centre and 1 point on a share nine times in ten, but another choice of orbitals often changes a share by 10 to 60% of itself, and typically moves a centre by 0.1 eV, or by 0.3 for an early metal's d and 0.7 for a metal's p."}, "notes": ["Our DFT code projects the states on free atoms' orbitals, made orthogonal by Löwdin's method, and our own script averages over energy, so counts and shares are approximate.", "A shell's centre is the mean energy of the middle 80% of its filled states, over all its element's atoms, and its marks are the means around their 10% and 90% points. Its count includes its share of the bonds, so a formally empty shell has one too.", "What a shell has below the lowest energy that is counted, as in the 2s bands of N, O and F, is left out, so its count can be short.", "Energies are from the valence-band top, and states are counted down to −12 eV, or −17 for Bi 6s. A shell may have gaps between its marks, so its centre is a mean and needn't be a level. Weight in a distant band can pull a mark far out, and the centre too.", "The shares of the highest filled and the lowest empty state are means over any states that are degenerate with them. Those within 0.3 eV can differ, since a flatter band nearby can outweigh that state.", "The rest of the states lies in shells that aren't named, such as most elements' outer s, or in no orbital, as between the atoms. Most metals' empty p shells aren't projected on, so their neighbours' counts and shares take in part of that weight.", "These states are calculated without spin–orbit coupling, which would split Au 5d and Bi 6p.", "The remaining notes are on the crystal's structure and ground state.", "In our tests on compounds of Rh, Ir, Pd, Pt or Au with oxygen or a halogen, the gap in r²SCAN was typically 30 to 50% narrower than HSE06's, which may itself be too wide.", "With spin–orbit coupling a gap in r²SCAN is usually too narrow, so it needn't be nearer the real one than the gap without."], "caution": "The crystal's structure or ground state is in some doubt; see the notes after the results.", "values": {"filled_shells": {"Bi 6s": {"electrons_per_atom": 1.6, "centre_eV": -8.94, "lower_mark_eV": -10.6, "upper_mark_eV": -1.9}, "Bi 6p": {"electrons_per_atom": 1.3, "centre_eV": -4.0, "lower_mark_eV": -5.8, "upper_mark_eV": -1.8}, "Au 5d": {"electrons_per_atom": 8.8, "centre_eV": -4.6, "lower_mark_eV": -6.2, "upper_mark_eV": -1.6}, "O 2p": {"electrons_per_atom": 5.0, "centre_eV": -2.79, "lower_mark_eV": -5.9, "upper_mark_eV": -0.9}}, "shares_within_0.3_eV_of_the_valence_band_top_percent": {"O 2p": 76, "Bi 6s": 14, "Bi 6p": 5, "Au 5d": 3, "the rest": 2}, "shares_within_0.3_eV_of_the_conduction_band_bottom_percent": {"Bi 6p": 41, "O 2p": 26, "Bi 6s": 9, "Au 5d": 8, "the rest": 16}, "shares_of_the_highest_filled_state_percent": {"O 2p": 77, "Bi 6s": 18, "Bi 6p": 3, "the rest": 1}, "shares_of_the_lowest_empty_state_percent": {"Bi 6p": 46, "O 2p": 20, "Au 5d": 10, "Bi 6s": 6, "the rest": 18}}, "structure": {"cell": {"a": 12.279, "c": 3.875}, "sites": [["Na", "4g", 0.206, 0.706, 0], ["Bi", "2d", 0, 0.5, 0], ["Bi", "8j", 0.0475, 0.2305, 0.5], ["Au", "2a", 0, 0, 0], ["O", "2c", 0, 0.5, 0.5], ["O", "4h", 0.2907, 0.7907, 0.5], ["O", "8i", 0.0025, 0.6706, 0], ["O", "8i", 0.1093, 0.1222, 0]], "relaxed_in": "r²SCAN", "starting_structure": "a measured one from the Crystallography Open Database"}, "ground_state": {"method": "r²SCAN", "program": "our DFT code", "energy_above_hull_meV_per_atom": 67, "magnetic_order": "none"}, "notes_on_the_results": {"notes": ["The remaining notes are on the crystal's structure and ground state.", "The ground state's band edges weren't searched for again with spin–orbit coupling, so its gap with that may be too wide."]}, "run_times": {"this_property": ["Our DFT code, r²SCAN single point with density of states (38 atoms, 63 k-points, 350-point k-mesh for the density of states): 64 s on 16 vCPUs (AMD EPYC)."]}}